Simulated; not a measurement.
{"formula": "Ti6CuSb2", "space_group": "P-62m", "property": "magnetic ground state among collinear orders", "method": {"name": "r²SCAN", "program": "dft", "known_error": "On metals with no moment on V to Ni or in an f shell in our tests, it told rightly whether a magnet has a net moment or is an antiferromagnet in 4 of 7, gave moments to 7 of 18 that have no magnetic order, and made weak magnets' moments several times too large. Its competing phases and elements may have used any of our builds. Put on one zero, their energies agreed within 0.13 meV per atom in nine of ten, but about one magnetic run in fifty ended in another state."}, "notes": ["The moments are spins alone, and a site's is that within a sphere whose radius is about 0.4 of its atom's shortest bond.", "A label such as Ti1 counts that element's sites, in the structure's order.", "The values with spin–orbit coupling rest on a further run, with no atom moved and the spins started along c. All the others leave it out."], "structure": {"cell": {"a": 7.195, "c": 3.543}, "sites": [["Ti", "3f", 0.3951, 0, 0], ["Ti", "3g", 0.7608, 0, 0.5], ["Cu", "1a", 0, 0, 0], ["Sb", "2d", "1/3", "2/3", 0.5]], "relaxed_in": "r²SCAN", "starting_structure": "a calculated one from the Open Quantum Materials Database"}, "values": {"magnetic_order": "antiferromagnetic", "kind_of_order_is_decided_in_this_method": false, "net_moment_μB_per_formula_unit": 0.0, "site_moments_μB": {"Ti1": [0.22, -0.22, 0.09, -0.09]}, "with_spin_orbit": {"sizes_of_spin_moments_μB": {"Ti": {"from": 0.0, "to": 0.28}}}, "without_it_on_the_same_k_points": {"sizes_of_spin_moments_μB": {"Ti": {"from": 0.0, "to": 0.28}}}}, "ground_state": {"method": "r²SCAN", "program": "dft", "energy_above_hull_meV_per_atom": 22}, "notes_on_the_results": {"notes": ["The magnetic order is undecided, since the lowest states are too close to rank with confidence. The values are for one of them. Spins are opposed in all of the Ti1–Ti1 pairs at 3.54 Å and in all at 3.83 Å. Only some starts reach its moments, and DFT often gives such a metal moments that the real one lacks, so this one's may not be real.", "This is the lowest state found from eight collinear starts. With the full k-points, and relaxed only where that promised a gain, this state lies 0.5 meV per magnetic atom below the state without moments. Relaxing this order promised next to no gain, so its structure is the one to which the parallel start relaxed. The atoms that count as magnetic here are 1/3 of the Ti."]}}